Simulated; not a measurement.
{"formula": "Co2Ir", "space_group": "P6/mmm", "property": "optical response and colour of a metal", "method": {"name": "r²SCAN", "program": "dft", "known_error": "In our tests on 21 metals, its reflectance near 633 nm missed the measured one by 4 percentage points in the median, but by 19 to 28 in copper, TiN and AuAl₂, and in an earlier test by 38 in VN."}, "notes": ["The spectrum is that of independent particles, without local fields or spin–orbit coupling. The free electrons' damping isn't calculated, but taken as 0.1 eV. The transitions between bands are smeared by 0.1 eV, and their lifetimes, which would smooth peaks and dips, are left out.", "A reflectance is a flat surface's at normal incidence, and the colour is that of its mirror reflection in daylight. They and ε are means over polarisations. The film is free-standing and has that mean ε, and the sunlight is AM1.5G. The sphere is far smaller than the wavelength, and a value for a range is a mean over photon energy.", "These are the figures of the magnetic order that is given, and can change much with that order. The plasma energy and colour can be far off if the moments are false.", "The lowest plasmon is taken as the first energy at which ε₁ rises through zero with an ε₂ under 2, or under 5 if that zero is sharp. The strongest peak of energy loss can lie far higher. Over 8 eV ε₁ often grazes zero, so the plasmon can be many eV wide, and another zero could have counted. Its energy hasn't been tested against measurement.", "The remaining notes are on the crystal's structure and ground state.", "r²SCAN puts the magnetic metals Cr, Fe and Co too low in energy beside many of their compounds, so one that has been made can seem unstable, most of all where that element is among its competing phases.", "The magnetic orders were compared without spin–orbit coupling, which is strong on Ir, and can change which is lowest.", "r²SCAN can give a metal moments that are too large, or that the real one lacks, and can choose the wrong order."], "caution": "The crystal's structure or ground state is in some doubt; see the notes after the results.", "structure": {"cell": {"a": 4.048, "c": 2.585}, "sites": [["Co", "2c", "1/3", "2/3", 0], ["Ir", "1b", 0, 0, 0.5]], "relaxed_in": "r²SCAN", "starting_structure": "a calculated one from the Alexandria database"}, "values": {"unscreened_plasma_energy_of_free_electrons_eV": 5.38, "least_unscreened_plasma_energy_over_polarisations_eV": 4.58, "polarisation_of_plasmon_and_onset": "along c", "lowest_plasmon_eV": 14.76, "interband_onset_eV": null, "reflectance_percent": {"450 nm": 65, "550 nm": 65, "633 nm": 64, "650 nm": 64}, "permittivity_at_633_nm": {"ε1": -2.9, "ε2": 39}, "interband_ε2": {"0.5 eV": 22, "0.75 eV": 42, "1 eV": 51, "1.25 eV": 45, "1.5 eV": 38, "2 eV": 38, "3 eV": 20, "5 eV": 6.2}, "plasmonic_quality_−ε1/ε2_at_633_nm": 0.07, "colour_CIELAB": {"L*": 84, "a*": -1, "b*": 0, "C*": 1}, "sunlight_absorbed_by_an_opaque_piece_percent": 34, "daylight_through_a_10_nm_film_percent": 11, "width_of_hyperbolic_range_eV": 0.0, "absorption_of_a_small_sphere_in_water_um2_per_um3": {"400 to 700 nm": 9.3, "700 to 1350 nm": 3.4}, "mean_interband_ε2_from_800_to_2500_nm": 42}, "ground_state": {"method": "r²SCAN", "program": "dft", "energy_above_hull_meV_per_atom": 44, "magnetic_order": "ferromagnetic"}, "notes_on_the_results": {"notes": ["The free electrons' plasma energy is 5.38 eV (4.6 across c and 6.7 along c). The plasmon is given for light polarised along c, where the crystal conducts best. That polarisation's ε₁ first rises through zero at 1.62 eV, but with an ε₂ of 24 that is too damped to count as a plasmon. The lowest zero that is sharp, or has little loss, is the plasmon at 14.76 eV. By axis, the lowest plasmons are: 7.41 eV (a zero at 0.52 eV is too damped) across c and none under 8 eV (a zero at 1.62 eV is too damped) along c.", "Up to 8 eV, the mean ε₂ of the transitions between bands has a local peak of 53 at 1.1 eV. For light polarised along c, the ε₂ of the transitions between bands is already over 1 at 0.3 eV, the lowest energy that is looked at, so no onset is given. A clear window, in which it stays under 1 just above the plasmon, is looked for only where the plasmon lies under 5 eV.", "At 633 nm, by axis, ε is −4.7 + 45i across c and 0.87 + 28i along c. Depending on the polarisation, it reflects 67% across c and 59% along c, a contrast of 9 points by the unrounded values.", "The absorption of a small sphere of it in water has no strong, clear peak between 0.5 and 5 eV, but rises to 77 μm² per μm³ by 5 eV. The sphere's plasmon needs ε₁ near −3.5 and a small ε₂.", "From 0.52 eV to 1.61 eV, ε₁ is negative for one polarisation and positive for another, and that is the widest of several such stretches. But to count as hyperbolic it has to be larger in size than ε₂ in both, and no such range is 0.05 eV wide. Within that stretch it comes nearest at 0.65 eV, where ε is 28 + 49i across c and −75 + 35i along c.", "The remaining notes are on the crystal's structure and ground state.", "Another structure of this formula, one from Alexandria in space group Cm, lies 22 meV per atom below the crystal.", "Spin–orbit coupling takes the ground state's density of states at the Fermi level from 0.61 to 0.74 per eV per atom."]}, "run_times": {"this_property": ["r²SCAN single point with independent-particle optics (3 atoms, 6,656 k-points, 58 bands, k·p interpolation between the k-points, spin-polarised): 3.7 min on 4 vCPUs (Intel Xeon)."]}}